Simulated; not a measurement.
{"title": "Co-reactant's ligand exchange, on α-cristobalite SiO₂(101) with 4.9 single silanols per nm²: first ZrCp(NMe₂)₃ binds at O–H and loses NMe₂ as HNMe₂; and in this step H₂O replaces the grafted group's NMe₂ with OH, releasing HNMe₂, helped by one H₂O from the gas, which passes the proton on", "sort": "co-reactant's ligand exchange", "process": "Steps of this sort occur in a co-reactant's half-cycle of atomic layer deposition. These molecules and this surface are one of many combinations that were calculated for comparison, and need not be a working process.", "equation": "O–Zr(C₅H₅)(NMe₂)₂* + H₂O + H₂O → O–Zr(C₅H₅)(NMe₂)(OH)* + HNMe₂ + H₂O", "notation": "A star marks what is bound to the surface. The atoms before a grafted atom count the surface's hydrogens that its ligands have taken, and it may be bonded to more. Cp is cyclopentadienyl and NMe₂ is dimethylamido. Energies from the gas include the helping molecule's own adsorption.", "surface": "α-cristobalite SiO₂(101) with 4.9 single silanols per nm², carrying the product of O–H* + ZrCp(NMe₂)₃ → O–Zr(C₅H₅)(NMe₂)₂* + HNMe₂. Its Zr atom is bonded to one O of the face's own", "molecules": ["ZrCp(NMe₂)₃, (cyclopentadienyl)tris(dimethylamido)zirconium", "H₂O, water", "HNMe₂, dimethylamine"], "series": [{"series": "on α-cristobalite SiO₂(101) with 4.9 single silanols per nm²: first M(C₅H₅)(NMe₂)₃ binds at O–H and loses NMe₂ as HNMe₂; and in this step H₂O replaces the grafted group's NMe₂ with OH, releasing HNMe₂, helped by one H₂O from the gas, which passes the proton on", "what_changes": "the central atom M", "here": "Zr"}, {"series": "on α-cristobalite SiO₂(101) with 4.9 single silanols per nm²: first a precursor of Zr binds at O–H and loses NMe₂ as HNMe₂; and in this step H₂O replaces the grafted group's NMe₂ with OH, releasing HNMe₂, helped by one H₂O from the gas, which passes the proton on", "what_changes": "the rest of the precursor", "here": "ZrCp(NMe₂)₃"}, {"series": "on α-cristobalite SiO₂(101) with 4.9 single silanols per nm²: first ZrCp(NMe₂)₃ binds at O–H and loses NMe₂ as HNMe₂; and in this step H₂O replaces the grafted group's NMe₂ with OH, releasing HNMe₂, with or without a helper, whose own adsorption counts in energies from the gas", "what_changes": "the helping molecule", "here": "one H₂O from the gas, which passes the proton on"}], "method": {"slab": "The slab was cut from the bulk crystal, with two sheets of tetrahedra. Its lowest layers are held at the bulk's places, and their cut bonds are capped with H. Its top was annealed with the learned potential PET-MAD-S 1.6, and r²SCAN+rVV10 then chose among several forms. The cell has r²SCAN+rVV10's own lattice constants. For this record DFT relaxed all but the 40 held atoms of the slab's 140 (ZrSi₃₂C₉H₃₂N₂O₆₄), in a periodic cell of 12.86 by 12.86 Å at 99° (1.63 nm²) that is 27.5 Å high.", "dft": "Plane-wave PAW DFT in our DFT code, with a cutoff of 540 eV (around which the plane waves fade out), the Γ point alone, Gaussian smearing of 0.01 eV and a dipole correction. Each gas is one molecule in a box, at the same cutoff. Structures were converged on r²SCAN+rVV10's own forces, to 0.03 eV/Å unless a doubt says otherwise, by our optimiser, in which a learned potential only chooses the next point. Each energy is then a single point with a search for lower electronic states, magnetic ones included. The values in HSE06-D3(BJ), rev-vdW-DF2, RPBE and ωB97M-V are such single points on r²SCAN+rVV10's structures, and not those methods' own minima or saddles. RPBE has no dispersion term, so can put a state that dispersion binds, as it does a large adsorbed molecule, far too high.", "search": "Paths were searched with the potential PET-MAD (PET-MAD-S 1.6, learned from r²SCAN without spin), with D3(BJ) added. From 2 choices of reacting atoms it relaxed 224 poses with the bonds half made, tried to climb from 32 of them to saddles, and drove the bonds from 20 other starts, and found 43 paths, repeats included. A second learned potential made 172 further searches for saddles and relaxed 200 poses of the adsorbed gas. 4 of the lowest paths were then tried in DFT. The record gives one that runs downhill from the gas if there is one, and otherwise the lowest, preferring those without side reactions. Each saddle has a negative curvature in DFT, and was followed down on both sides. A lower path, or another reaction altogether, may exist. Any barrier between the gas and the path's start wasn't searched for in DFT.", "clusters": "A value “on a cluster” is the slab's in ωB97M-V, plus the named method's less ωB97M-V's on C7H18N2O3Zr, which is cut from each structure around the reacting atoms, with H on its 3 cut bonds. A gas is its own cluster. Those runs are our DFT code's, all-electron and scalar-relativistic, with the functionals in x2c-TZVPPall with added diffuse functions, and with no counterpoise correction. CCSD(T) is on restricted Hartree–Fock orbitals, with a frozen core and frozen natural orbitals, in x2c-TZVPPall, and MP2 adds the step to x2c-QZVPPall with diffuse functions, without extrapolating. Whatever the cluster leaves out, such as most of a molecule's binding by dispersion, stays the hybrid's. As a test of the cut, the change from r²SCAN+rVV10 to ωB97M-V in the barrier differs by 0.21 eV between cluster and slab, or 30% of that value.", "zero_point_terms": "They are harmonic, from the vibrations of 16 atoms at and around the reacting bonds, with all the others held. Each is for r²SCAN+rVV10's own states, and needn't suit a method whose value is between others.", "warnings": "The optimiser's points go through the program's interface for dynamics, which can warn of a trajectory's energy whenever the search jumps to an unrelated structure. A real change of electronic state at a given structure shows against its single point, and is then listed as a doubt."}, "known_errors": ["This sort of step missed our check against measurements. Against 4 measured apparent activation energies, of silanes with silica's OH and of water with Al–CH₃, with zero-point terms added, r²SCAN+rVV10 was off by 0.27 eV on average (31% of their mean size), and too low in 2. On the same structures the error was 0.26 eV (30%) in HSE06-D3(BJ), 0.28 eV (33%) in rev-vdW-DF2, 0.48 eV (56%) in RPBE. Of 5 differences over 0.3 eV between those cases, r²SCAN+rVV10 had the right sign in 3, and was off by 0.45 eV (55%) on average. One reference was measured in supercritical CO₂, and one is our slope through two measured rates. No barrier of a metal precursor, or on a nitride, was checked. As a rough test of energies, one molecule's ligand exchanges in r²SCAN+rVV10 released this share of a whole cycle's measured heat, which includes the film's condensation: 72% for Al₂O₃.", "In 97 random steps of this kind, searched with one potential, a second search with twice the tries found a path more than 0.1 eV lower, or one with no barrier, in 16, where barriers averaged 0.9 eV. Three slower ones hadn't ended, and neither search can find a mechanism that wasn't among its routes.", "On our structures, mostly of non-metals, VASP's single points repeated 133 of r²SCAN+rVV10's barriers to 0.008 eV on average (1% of their mean size), and 159 reaction energies to 0.012 eV (1%). A finer k-mesh moved such values by under 0.01 eV on average (under 1%), and by 0.17 eV at most.", "Energies are electronic ones, extrapolated to no smearing, with no zero-point, thermal or entropy terms and no spin–orbit coupling. They hold for this slab and coverage, and the slab's size wasn't varied for this case."], "doubts": ["Some of these results are doubtful; see the notes after them."], "reacting_bonds": {"site_and_mechanism": "at the grafted Zr, with H₂O passing the proton on", "bonds_to_form": ["H142–O144", "H145–N133", "Zr112–O141"], "bonds_to_break": ["O144–H145", "O141–H142"], "bonds_free_to_break_or_stay": ["Zr112–N133"]}, "outcome": "One saddle was found on the path. The path's largest rise is from the path's end to the products apart.", "values": [{"quantity": "barrier", "definition": "The energy of the saddle less that of the adsorbed complex. The path itself starts 0.68 eV above the latter, and no barrier between those two was calculated.", "eV": {"r²SCAN+rVV10": 0.7, "CCSD(T) on a cluster": 0.72, "HSE06-D3(BJ)": 0.85, "rev-vdW-DF2": 0.73, "RPBE": 1.04, "ωB97M-V": 0.67}, "agreement": "The slab's 4 methods with dispersion span 0.18 eV, or 26% of r²SCAN+rVV10's value.", "zero_point_term_to_add_eV": {"r²SCAN+rVV10": -0.15}}, {"quantity": "saddle's energy from the gas", "definition": "The energy of the saddle less that of the reactants apart. It's negative where the saddle lies below the gas's level.", "eV": {"r²SCAN+rVV10": -0.73, "CCSD(T) on a cluster": -0.49, "HSE06-D3(BJ)": -0.48, "rev-vdW-DF2": -0.54, "RPBE": 0.56, "ωB97M-V": -0.54}, "agreement": "The slab's 4 methods with dispersion agree on the sign, and span 0.25 eV, or 34% of r²SCAN+rVV10's value. RPBE, without dispersion, has the opposite sign to r²SCAN+rVV10.", "zero_point_term_to_add_eV": {"r²SCAN+rVV10": 0.11}}, {"quantity": "reverse barrier", "definition": "The energy of the saddle less that of the path's end.", "eV": {"r²SCAN+rVV10": 0.82, "CCSD(T) on a cluster": 0.99, "HSE06-D3(BJ)": 0.87, "rev-vdW-DF2": 0.79, "RPBE": 0.9, "ωB97M-V": 0.99}, "agreement": "The slab's 4 methods with dispersion span 0.20 eV, or 24% of r²SCAN+rVV10's value.", "zero_point_term_to_add_eV": {"r²SCAN+rVV10": -0.16}}, {"quantity": "largest rise", "definition": "Each method's own largest rise from one state to a later one, between the reactants and the products, among the states that it calculated. In r²SCAN+rVV10 it's from the path's end to the products apart.", "eV": {"r²SCAN+rVV10": 1.08, "CCSD(T) on a cluster": 1.09, "HSE06-D3(BJ)": 0.88, "rev-vdW-DF2": 0.85, "RPBE": 1.04, "ωB97M-V": 1.04}, "agreement": "The slab's 4 methods with dispersion span 0.23 eV, or 21% of r²SCAN+rVV10's value.", "zero_point_term_to_add_eV": {"r²SCAN+rVV10": -0.23}}, {"quantity": "adsorption energy", "definition": "The energy of the adsorbed complex less that of the reactants apart. It's negative where the gas binds, before it reacts. Only places near the reacting sites were searched.", "eV": {"r²SCAN+rVV10": -1.43, "CCSD(T) on a cluster": -1.22, "HSE06-D3(BJ)": -1.34, "rev-vdW-DF2": -1.27, "RPBE": -0.48, "ωB97M-V": -1.22}, "agreement": "The slab's 4 methods with dispersion agree on the sign, and span 0.21 eV, or 15% of r²SCAN+rVV10's value. RPBE, without dispersion, has the same sign as r²SCAN+rVV10.", "zero_point_term_to_add_eV": {"r²SCAN+rVV10": 0.26}}, {"quantity": "reaction energy", "definition": "The energy of the products apart less that of the reactants apart. It's negative where the step releases energy. The surface after was relaxed from this path's end, and may not be in its lowest form.", "eV": {"r²SCAN+rVV10": -0.46, "CCSD(T) on a cluster": -0.39, "HSE06-D3(BJ)": -0.47, "rev-vdW-DF2": -0.48, "RPBE": -0.95, "ωB97M-V": -0.49}, "agreement": "The slab's 4 methods with dispersion agree on the sign, and span 0.03 eV, or 7% of r²SCAN+rVV10's value. RPBE, without dispersion, has the same sign as r²SCAN+rVV10.", "zero_point_term_to_add_eV": {"r²SCAN+rVV10": 0.04}}, {"quantity": "reaction energy to the lowest product found", "definition": "The same equation's energy, to the lowest product of a separate search over sites and conformers, which a learned potential proposed and DFT relaxed. No path to that product was calculated. This case's series take this value. Its route or site, before it relaxed: at the grafted Zr, with H₂O passing the proton on. In it Zr112 is bonded to O98, O141, N124, C113, C114, C117, C115 and C116; O141 is bonded to H143 and Zr112. It's the lower of the two in r²SCAN+rVV10, but in RPBE the product of the plain reaction energy lies lower.", "eV": {"r²SCAN+rVV10": -0.55, "HSE06-D3(BJ)": -0.54, "rev-vdW-DF2": -0.51, "RPBE": -0.9, "ωB97M-V": -0.57}, "agreement": "The slab's 4 methods with dispersion agree on the sign, and span 0.06 eV, or 11% of r²SCAN+rVV10's value. RPBE, without dispersion, has the same sign as r²SCAN+rVV10."}, {"quantity": "reaction energy before anything leaves", "definition": "The energy of the path's end less that of the reactants apart.", "eV": {"r²SCAN+rVV10": -1.54, "CCSD(T) on a cluster": -1.49, "HSE06-D3(BJ)": -1.36, "rev-vdW-DF2": -1.33, "RPBE": -0.34, "ωB97M-V": -1.53}, "agreement": "The slab's 4 methods with dispersion agree on the sign, and span 0.21 eV, or 14% of r²SCAN+rVV10's value. RPBE, without dispersion, has the same sign as r²SCAN+rVV10.", "zero_point_term_to_add_eV": {"r²SCAN+rVV10": 0.27}}, {"quantity": "desorption energy of what leaves", "definition": "The energy of the products apart less that of the path's end. It includes the surface's relaxation afterwards, and no barrier to it was searched for.", "eV": {"r²SCAN+rVV10": 1.08, "CCSD(T) on a cluster": 1.09, "HSE06-D3(BJ)": 0.88, "rev-vdW-DF2": 0.85, "RPBE": -0.61, "ωB97M-V": 1.04}, "agreement": "The slab's 4 methods with dispersion agree on the sign, and span 0.23 eV, or 21% of r²SCAN+rVV10's value. RPBE, without dispersion, has the opposite sign to r²SCAN+rVV10.", "zero_point_term_to_add_eV": {"r²SCAN+rVV10": -0.23}}], "rate_constants": {"about": "log₁₀ of rates in s⁻¹ over one saddle at one site, by harmonic transition-state theory. Each takes its method's energies, and r²SCAN+rVV10's quantum vibrations of the atoms that the zero-point terms cover, with those under 50 cm⁻¹ raised to that. The spread is that of the methods with dispersion. It isn't the whole error, since tunnelling, other paths, anharmonic motion and the other atoms' entropy are left out. None is given where a barrier is too low for the theory, or from a molecule that the method binds by under 3kT. They haven't been checked against measurements, and aren't rates of growth or etching.", "tables": [{"of": "From the adsorbed complex over the saddle. The molecule can desorb instead, so this doesn't rank gases by how readily they react. The products lie above this saddle, so the whole step can be far slower.", "rates": [{"celsius": 100, "log10_per_second": {"r²SCAN+rVV10": 5.5, "CCSD(T) on a cluster": 5.2, "HSE06-D3(BJ)": 3.4, "rev-vdW-DF2": 5.1, "RPBE": 0.9, "ωB97M-V": 5.9}, "spread_in_decades": 2.5}, {"celsius": 200, "log10_per_second": {"r²SCAN+rVV10": 7.1, "CCSD(T) on a cluster": 6.9, "HSE06-D3(BJ)": 5.5, "rev-vdW-DF2": 6.8, "RPBE": 3.5, "ωB97M-V": 7.4}, "spread_in_decades": 1.9}, {"celsius": 300, "log10_per_second": {"r²SCAN+rVV10": 8.2, "CCSD(T) on a cluster": 8.0, "HSE06-D3(BJ)": 6.8, "rev-vdW-DF2": 7.9, "RPBE": 5.2, "ωB97M-V": 8.4}, "spread_in_decades": 1.6}, {"celsius": 400, "log10_per_second": {"r²SCAN+rVV10": 9.0, "CCSD(T) on a cluster": 8.8, "HSE06-D3(BJ)": 7.8, "rev-vdW-DF2": 8.7, "RPBE": 6.4, "ωB97M-V": 9.1}, "spread_in_decades": 1.3}]}, {"of": "Backwards from the path's end over the saddle. The molecule can desorb instead, so this doesn't rank gases by how readily they react.", "rates": [{"celsius": 100, "log10_per_second": {"r²SCAN+rVV10": 3.5, "CCSD(T) on a cluster": 1.1, "HSE06-D3(BJ)": 2.7, "rev-vdW-DF2": 3.8, "RPBE": null, "ωB97M-V": 1.2}, "spread_in_decades": 2.7}, {"celsius": 200, "log10_per_second": {"r²SCAN+rVV10": 5.3, "CCSD(T) on a cluster": 3.5, "HSE06-D3(BJ)": 4.7, "rev-vdW-DF2": 5.6, "RPBE": null, "ωB97M-V": 3.5}, "spread_in_decades": 2.1}, {"celsius": 300, "log10_per_second": {"r²SCAN+rVV10": 6.6, "CCSD(T) on a cluster": 5.0, "HSE06-D3(BJ)": 6.1, "rev-vdW-DF2": 6.8, "RPBE": null, "ωB97M-V": 5.1}, "spread_in_decades": 1.8}, {"celsius": 400, "log10_per_second": {"r²SCAN+rVV10": 7.4, "CCSD(T) on a cluster": 6.1, "HSE06-D3(BJ)": 7.0, "rev-vdW-DF2": 7.6, "RPBE": null, "ωB97M-V": 6.1}, "spread_in_decades": 1.5}]}]}, "states": {"about": "All of these are r²SCAN+rVV10's, unless a key names another method. An atom's number is its place in the cell, and a bonded neighbour is any atom within about 1.3 times the sum of the covalent radii, which at a saddle can be a mere contact. Energies count from the surface before the step, with any arriving gas far away. An imaginary wavenumber is from DFT's curvature along a direction that the optimiser's model gave, so its size is a lower limit. Stiff vibrations are the harmonic ones above 1300 cm⁻¹, of the atoms around the reacting bonds alone. A slab's gap and edges are those of the whole thin slab at its k-points, surface states and underside included, so they aren't the material's own. Where a molecule has no bound empty level, its LUMO is a state of its box. The dipole is the whole cell's, and is positive where its positive end is on top.", "in_order": [{"state": "the surface before the step", "is": "a minimum", "lengths_Å": {"Zr112–N133": 2.02}, "bonded_neighbours_Å": {"Zr112": "O98 2.00, N133 2.02, N124 2.13, C114 2.51, C113 2.51, C115 2.53, C117 2.54, C116 2.55, C132 2.77", "N133": "C134 1.44, C132 1.45, Zr112 2.02"}, "bader_charges_e": {"Zr112": 2.36, "N133": -1.24}, "gap_eV": {"r²SCAN+rVV10": 4.06, "HSE06-D3(BJ)": 4.98}, "band_edges_from_the_vacuum_eV": {"r²SCAN+rVV10": {"highest_filled": -5.36, "lowest_empty": -1.3}, "HSE06-D3(BJ)": {"highest_filled": -5.95, "lowest_empty": -0.97}}, "dipole_e_Å": 0.51}, {"state": "the first arriving gas", "is": "a molecule of H₂O", "lengths_Å": {"O141–H142": 0.96}, "stiff_vibrations_per_cm": [1642, 3811, 3913], "bonded_neighbours_Å": {"O141": "H142 0.96, H143 0.96", "H142": "O141 0.96"}, "bader_charges_e": {"O141": -1.13, "H142": 0.57}, "homo_lumo_gap_eV": {"r²SCAN+rVV10": 7.22, "HSE06-D3(BJ)": 7.97}}, {"state": "the second arriving gas", "is": "a molecule of H₂O", "lengths_Å": {"O144–H145": 0.96}, "stiff_vibrations_per_cm": [1642, 3811, 3913], "bonded_neighbours_Å": {"O144": "H145 0.96, H146 0.96", "H145": "O144 0.96"}, "bader_charges_e": {"O144": -1.13, "H145": 0.57}, "homo_lumo_gap_eV": {"r²SCAN+rVV10": 7.22, "HSE06-D3(BJ)": 7.97}}, {"state": "the adsorbed complex", "is": "a minimum off the path, the lowest that was found with the gas whole, which may lie at another site", "energy_eV": -1.43, "lengths_Å": {"H142–O144": 2.82, "O144–H145": 0.97, "O141–H142": 0.97, "O141–H104": 1.55, "O144–H111": 1.6}, "bonded_neighbours_Å": {"H104": "O100 1.01", "H111": "O108 1.01", "O141": "H142 0.97, H143 0.98", "H142": "O141 0.97", "O144": "H146 0.97, H145 0.97", "H145": "O144 0.97"}, "bader_charges_e": {"H104": 0.66, "H111": 0.66, "O141": -1.24, "H142": 0.62, "O144": -1.22, "H145": 0.62, "sum over the atoms from the gas": 0.03}, "gap_eV": {"r²SCAN+rVV10": 4.08, "HSE06-D3(BJ)": 4.97}, "dipole_e_Å": 0.41}, {"state": "the path's start", "is": "a minimum", "energy_eV": -0.74, "lengths_Å": {"H142–O144": 1.61, "H145–N133": 1.59, "Zr112–O141": 2.35, "O144–H145": 1.04, "O141–H142": 1.0, "Zr112–N133": 2.13}}, {"state": "the saddle", "is": "a saddle", "energy_eV": -0.73, "lengths_Å": {"H142–O144": 1.47, "H145–N133": 1.41, "Zr112–O141": 2.3, "O144–H145": 1.12, "O141–H142": 1.04, "Zr112–N133": 2.19}, "angles_deg": {"H145–O144–H142": 80, "O141–H142–O144": 158, "O144–H145–N133": 169, "Zr112–N133–H145": 109, "H142–O141–Zr112": 115, "N133–Zr112–O141": 73}, "imaginary_wavenumber_per_cm": 294, "bonded_neighbours_Å": {"Zr112": "O98 2.02, O141 2.30, N124 2.17, N133 2.19, C114 2.50, C113 2.51, C115 2.55, C117 2.55, C116 2.57", "N133": "C134 1.46, C132 1.47, Zr112 2.19", "O141": "H143 0.96, H142 1.04, Zr112 2.30", "H142": "O141 1.04", "O144": "H146 0.96, H145 1.12", "H145": "O144 1.12"}, "bader_charges_e": {"Zr112": 2.44, "N133": -1.21, "O141": -1.26, "H142": 0.66, "O144": -1.21, "H145": 0.58}, "gap_eV": {"r²SCAN+rVV10": 3.73, "HSE06-D3(BJ)": 4.72}, "dipole_e_Å": 0.51}, {"state": "the path's end", "is": "a minimum", "energy_eV": -1.54, "lengths_Å": {"H142–O144": 0.99, "H145–N133": 1.02, "Zr112–O141": 2.07, "O144–H145": 1.96, "O141–H142": 1.71, "Zr112–N133": 2.39}, "bonded_neighbours_Å": {"Zr112": "O98 2.04, O141 2.07, N124 2.19, N133 2.39, C113 2.51, C117 2.53, C114 2.53, C116 2.56, C115 2.57", "N133": "H145 1.02, C134 1.47, C132 1.48, Zr112 2.39", "O141": "H143 0.96, Zr112 2.07", "H142": "O144 0.99", "O144": "H146 0.96, H142 0.99", "H145": "N133 1.02"}, "bader_charges_e": {"Zr112": 2.47, "N133": -1.13, "O141": -1.24, "H142": 0.62, "O144": -1.21, "H145": 0.43}, "gap_eV": {"r²SCAN+rVV10": 3.71, "HSE06-D3(BJ)": 4.71}, "dipole_e_Å": 0.4}, {"state": "the surface after the step", "is": "a minimum", "lengths_Å": {"Zr112–O141": 1.93}, "stiff_vibrations_per_cm": [3911], "bonded_neighbours_Å": {"Zr112": "O141 1.93, O98 1.97, N124 2.10, C116 2.53, C117 2.53, C115 2.54, C113 2.54, C114 2.55", "O141": "H143 0.96, Zr112 1.93"}, "bader_charges_e": {"Zr112": 2.46, "O141": -1.24}, "gap_eV": {"r²SCAN+rVV10": 4.15, "HSE06-D3(BJ)": 5.12}, "band_edges_from_the_vacuum_eV": {"r²SCAN+rVV10": {"highest_filled": -5.59, "lowest_empty": -1.45}, "HSE06-D3(BJ)": {"highest_filled": -6.18, "lowest_empty": -1.06}}, "dipole_e_Å": 0.53}, {"state": "the first leaving gas", "is": "a molecule of C₂H₇N", "lengths_Å": {"H145–N133": 1.01}, "bonded_neighbours_Å": {"N133": "H145 1.01, C132 1.45, C134 1.45", "H145": "N133 1.01"}, "bader_charges_e": {"N133": -1.03, "H145": 0.34}, "homo_lumo_gap_eV": {"r²SCAN+rVV10": 5.15, "HSE06-D3(BJ)": 5.6}}, {"state": "the second leaving gas", "is": "a molecule of H₂O", "lengths_Å": {"H142–O144": 0.96}, "stiff_vibrations_per_cm": [1642, 3810, 3913], "bonded_neighbours_Å": {"H142": "O144 0.96", "O144": "H146 0.96, H142 0.96"}, "bader_charges_e": {"H142": 0.57, "O144": -1.13}, "homo_lumo_gap_eV": {"r²SCAN+rVV10": 7.22, "HSE06-D3(BJ)": 7.97}}]}, "structures": {"about": "Positions in Å of the reacting groups and the atoms that hold them, with the vacuum along +z. The slab is periodic in its plane, so two bonded atoms may be printed a cell apart. The minima and saddles are r²SCAN+rVV10's.", "the path's start": "Zr112 1.14 11.32 16.03; C132 -1.57 11.69 15.63; N133 -0.84 10.53 16.12; C134 -1.33 9.27 15.57; H135 -1.90 11.58 14.60; H136 -0.95 12.61 15.66; H137 -2.45 11.93 16.25; H138 -0.91 8.44 16.13; H139 -2.42 9.21 15.65; H140 -1.07 9.14 14.51; O141 0.20 12.15 18.02; H142 -0.41 11.53 18.52; H143 0.67 12.72 18.62; O144 -1.41 10.28 18.66; H145 -1.27 10.30 17.63; H146 -2.34 10.44 18.83", "the saddle": "Zr112 1.16 11.32 16.04; C132 -1.69 11.63 15.59; N133 -0.88 10.52 16.11; C134 -1.25 9.26 15.48; H135 -1.58 11.76 14.51; H136 -1.41 12.57 16.08; H137 -2.76 11.47 15.80; H138 -0.84 8.43 16.06; H139 -2.34 9.15 15.47; H140 -0.91 9.17 14.45; O141 0.18 12.12 17.96; H142 -0.47 11.47 18.43; H143 0.67 12.65 18.59; O144 -1.40 10.33 18.57; H145 -1.27 10.35 17.46; H146 -2.31 10.56 18.77", "the path's end": "Zr112 1.19 11.38 16.09; C132 -1.89 11.33 15.53; N133 -0.94 10.30 16.01; C134 -1.12 9.03 15.29; H135 -1.57 11.70 14.55; H136 -1.89 12.16 16.23; H137 -2.90 10.92 15.43; H138 -0.61 8.23 15.83; H139 -2.18 8.77 15.23; H140 -0.72 9.09 14.28; O141 0.01 12.12 17.62; H142 -0.88 11.06 18.62; H143 0.42 12.77 18.20; O144 -1.35 10.24 18.93; H145 -1.18 10.13 16.99; H146 -2.17 10.55 19.32"}, "notes_on_the_results": {"doubts": ["The path's start lies 0.68 eV above the adsorbed complex. No path up to it was converged, so a higher saddle may lie there. Or a much easier way may start from that complex."]}, "run_times": ["search for the lowest product with the learned potential PET-MAD and D3(BJ), 2 runs (146 to 150 atoms): 708 to 749 s each on 16 vCPUs (AMD EPYC, Intel Xeon).", "first guesses at the step's saddles with the learned potential PET-MAD and D3(BJ), 2 runs (146 to 150 atoms): 465 to 724 s each on 16 vCPUs (AMD EPYC).", "relaxations with a learned potential, and not DFT, 3 runs (133 to 146 atoms): 42 to 64 s each on one shared H100.", "checks of the proposed structures with the learned potential PET-MAD and D3(BJ), 3 runs (146 to 150 atoms): 81 to 2,239 s each on 8 vCPUs (AMD EPYC).", "r²SCAN+rVV10 relaxation in our DFT code, with the learned potential PET-MAD choosing the steps, 15 runs (112 to 146 atoms): 32 to 292 s each on 16 vCPUs (AMD EPYC, AMD EPYC 9755, Intel Xeon).", "r²SCAN+rVV10 single point in our DFT code, with a search for lower electronic states, 18 runs (112 to 146 atoms): 43 to 340 s each on 16 vCPUs (AMD EPYC, Intel Xeon).", "r²SCAN+rVV10 relaxation of a molecule in our DFT code, with the learned potential PET-MAD choosing the steps (38 atoms): 38 s on 16 vCPUs (AMD EPYC).", "r²SCAN+rVV10 single point of a molecule in our DFT code, with a search for lower electronic states (38 atoms): 39 s on 16 vCPUs (AMD EPYC).", "search for the step's paths with the learned potential PET-MAD and D3(BJ) (146 atoms): 9,219 s on 16 vCPUs (AMD EPYC).", "searches for saddles and their ends with a learned potential, and not DFT, 3 runs (146 atoms): 25 to 488 s each on one shared H100.", "turning groups about their bonds, with no energies: 4 s on 4 vCPUs (Intel Xeon).", "r²SCAN+rVV10 relaxation of a molecule in our DFT code, with the learned potential PET-MAD choosing the steps, 4 runs (3 to 10 atoms): 12 to 62 s each on 8 vCPUs (AMD EPYC, Intel Xeon).", "r²SCAN+rVV10 single point of a molecule in our DFT code, with a search for lower electronic states, 4 runs (3 to 10 atoms): 15 to 42 s each on 8 vCPUs (AMD EPYC, Intel Xeon).", "r²SCAN+rVV10 search for saddles and their ends in our DFT code, with the learned potential PET-MAD choosing the steps (146 atoms): 2,084 s on 16 vCPUs (Intel Xeon).", "rev-vdW-DF2 single point in our DFT code, with a search for lower electronic states, 2 runs (133 to 140 atoms): 40 to 88 s each on 16 vCPUs (AMD EPYC, Intel Xeon 6975P-C).", "RPBE single point in our DFT code, with a search for lower electronic states, 2 runs (133 to 140 atoms): 44 to 76 s each on 16 vCPUs (AMD EPYC, Intel Xeon).", "HSE06-D3(BJ) single point in our DFT code, with a search for lower electronic states (133 atoms): 15 s on one H100.", "ωB97M-V single point in our DFT code, with a search for lower electronic states (133 atoms): 29 s on one H100.", "rev-vdW-DF2 single point of a molecule in our DFT code, with a search for lower electronic states, 3 runs (3 to 10 atoms): 11 to 26 s each on 8 vCPUs (AMD EPYC).", "RPBE single point of a molecule in our DFT code, with a search for lower electronic states, 3 runs (3 to 10 atoms): 6 to 21 s each on 8 vCPUs (AMD EPYC, Intel Xeon).", "HSE06-D3(BJ) single point of a molecule in our DFT code, with a search for lower electronic states, 3 runs (3 to 10 atoms): 12 to 33 s each on 8 vCPUs (AMD EPYC, Intel Xeon).", "ωB97M-V single point of a molecule in our DFT code, with a search for lower electronic states, 3 runs (3 to 10 atoms): 34 to 93 s each on 8 vCPUs (AMD EPYC).", "HSE06-D3(BJ) single point in our DFT code, with a search for lower electronic states (140 atoms): 366 s on 16 vCPUs (AMD EPYC).", "ωB97M-V single point in our DFT code, with a search for lower electronic states (140 atoms): 3,075 s on 16 vCPUs (Intel Xeon).", "rev-vdW-DF2 single points on 4 structures in our DFT code, with a search for lower electronic states (146 atoms): 421 s on 16 vCPUs (Intel Xeon).", "RPBE single points on 4 structures in our DFT code, with a search for lower electronic states (146 atoms): 115 s on 16 vCPUs (AMD EPYC).", "HSE06-D3(BJ) single points on 4 structures in our DFT code, with a search for lower electronic states (146 atoms): 81 s on one H100.", "ωB97M-V single points on 4 structures in our DFT code, with a search for lower electronic states (146 atoms): 120 s on one H100.", "r²SCAN+rVV10 force constants by finite differences in our DFT code, 5 runs (133 to 146 atoms): 147 to 2,964 s each on 16 vCPUs (AMD EPYC, Intel Xeon).", "r²SCAN+rVV10 force constants by finite differences in our DFT code, 3 runs (3 to 10 atoms): 35 to 305 s each on 8 vCPUs (AMD EPYC).", "single points of a molecule or a capped cluster in HSE06-D3(BJ), ωB97M-V, r²SCAN+rVV10, in a triple-zeta basis, in our DFT code, 8 runs (3 to 31 atoms): 4 to 77 s each on 8 vCPUs (AMD EPYC).", "CCSD(T) of a molecule or a capped cluster in a triple-zeta basis, with MP2 in a quadruple-zeta one, in our DFT code, 4 runs (25 to 31 atoms): 279 to 348 s each on 32 vCPUs (AMD EPYC, Intel Xeon).", "CCSD(T) of a molecule or a capped cluster in a triple-zeta basis, with MP2 in a quadruple-zeta one, in our DFT code, 3 runs (3 to 10 atoms): 4 to 17 s each on 8 vCPUs (AMD EPYC).", "CCSD(T) of a molecule or a capped cluster in a triple-zeta basis, with MP2 in a quadruple-zeta one, in our DFT code (18 atoms): 112 s on 16 vCPUs (AMD EPYC)."]}